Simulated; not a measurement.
{"material": "amorphous Y₂O₃ on 4H-SiC", "family": "amorphous insulators on GaN and silicon carbide", "design": {"channel": "4H-SiC", "host": "Y", "guest": null, "share": 0.3, "nitrogen": 0}, "what": "one periodic stack of amorphous Y₂O₃ and 4H-SiC(0001), with two interfaces", "formula": "Y36C120H24O66Si120", "method": "Quenched from the melt with the learned potential PET-MAD, and partly relaxed in r²SCAN with the channel's inner planes held. The barriers use this stack's line-up, HSE06 edges for the channel, and dielectric-dependent PBE0 edges for the vibrating glass. The channel is two mirrored halves, whose backs are capped with hydrogen and face each other across a gap.", "check_against_measurements": {"summary": "Barriers for holes were compared with 18 photoemission values from three groups, mostly of simple oxides on GaN. A change of insulator within one group's values was 0.63 eV off, against 1.03 eV for predicting no change, but among the metal oxides alone it was hardly better than predicting no change. Barriers for electrons failed the same check (1.6 eV off, no better than no change), and oxynitrides, the interface's own dipole and the other properties are unchecked.", "properties": {"barrier for holes": {"bar": "missed, with an error in a change of 0.63 eV, where 0.5 was allowed and predicting no change gives 1.03", "least_change_taken_as_resolved": "0.65 eV"}}, "failed": {"barrier for electrons": "an error in a change of 1.63 eV, against a bar of 0.50 and 1.60 for predicting no change"}}, "caveats": ["The hybrid's gaps of these glasses can miss those of real films by about 2 eV either way. Silica's is 9.9 eV against a measured 8.9 (Afanas'ev and Stesmans, 2000), and MgO's barriers on GaN are 2.3 eV for holes and 0.1 for electrons, against a measured 1.2 and 2.8 (Supardan and colleagues, 2019)."], "caution": "Some of these results are doubtful; see the notes after them.", "quench_ps": 13.8, "barriers_ev": {"electrons": -0.098, "holes": 2.422}, "r2scan_gap_at_one_k_point_ev": 2.439, "largest_force_left_ev_angstrom": 0.135, "structure_from_learned_potential": {"lattice_angstrom": [[9.228, 5.328, 0.0], [-9.228, 5.328, 0.0], [0.0, 0.0, 45.241]], "sites_fractional": [["Si", 0.0013, 0.5053, 0.6066], ["Si", 0.17, 0.839, 0.6053], ["Si", 0.0028, 0.003, 0.605], ["Si", 0.1672, 0.3337, 0.6084], ["Si", 0.3333, 0.6709, 0.6066], ["Si", 0.3394, 0.1693, 0.605], ["Si", 0.5028, 0.5011, 0.6054], ["Si", 0.6705, 0.8336, 0.6045], ["Si", 0.5044, 0.0025, 0.6043], ["Si", 0.6674, 0.3318, 0.6054], ["Si", 0.8322, 0.6643, 0.6054], ["Si", 0.8352, 0.1686, 0.6065], ["C", 0.1681, 0.6703, 0.5922], ["C", 0.3368, 0.002, 0.591], ["C", 0.1701, 0.1704, 0.5923], ["C", 0.3328, 0.5012, 0.5937], ["C", 0.5018, 0.8331, 0.5918], ["C", 0.5034, 0.336, 0.5912], ["C", 0.668, 0.6668, 0.591], ["C", 0.8355, 0.0029, 0.5918], ["C", 0.6707, 0.1681, 0.5913], ["C", 0.834, 0.4996, 0.5917], ["C", 0.0001, 0.8339, 0.5921], ["C", 0.0025, 0.3361, 0.5935], ["Si", 0.1669, 0.6672, 0.5503], ["Si", 0.3337, 0.0002, 0.5497], ["Si", 0.1673, 0.1679, 0.5504], ["Si", 0.3326, 0.4998, 0.5508], ["Si", 0.4999, 0.8328, 0.55], ["Si", 0.5007, 0.3339, 0.5499], ["Si", 0.6668, 0.6664, 0.5497], ["Si", 0.8336, 0.0008, 0.55], ["Si", 0.6677, 0.1671, 0.5499], ["Si", 0.8334, 0.4998, 0.5501], ["Si", 0.9999, 0.8333, 0.5502], ["Si", 0.0005, 0.3337, 0.5509], ["C", 0.1667, 0.5, 0.5363], ["C", 0.3333, 0.8333, 0.5363], ["C", 0.1667, 1.0, 0.5363], ["C", 0.3333, 0.3333, 0.5363], ["C", 0.5, 0.6667, 0.5363], ["C", 0.5, 0.1667, 0.5363], ["C", 0.6667, 0.5, 0.5363], ["C", 0.8333, 0.8333, 0.5363], ["C", 0.6667, 1.0, 0.5363], ["C", 0.8333, 0.3333, 0.5363], ["C", 0.0, 0.6667, 0.5363], ["C", 0.0, 0.1667, 0.5363], ["Si", 0.1667, 0.5, 0.4944], ["Si", 0.3333, 0.8333, 0.4944], ["Si", 0.1667, 1.0, 0.4944], ["Si", 0.3333, 0.3333, 0.4944], ["Si", 0.5, 0.6667, 0.4944], ["Si", 0.5, 0.1667, 0.4944], ["Si", 0.6667, 0.5, 0.4944], ["Si", 0.8333, 0.8333, 0.4944], ["Si", 0.6667, 1.0, 0.4944], ["Si", 0.8333, 0.3333, 0.4944], ["Si", 0.0, 0.6667, 0.4944], ["Si", 0.0, 0.1667, 0.4944], ["C", 0.1667, 0.6667, 0.4805], ["C", 0.3333, 0.0, 0.4805], ["C", 0.1667, 0.1667, 0.4805], ["C", 0.3333, 0.5, 0.4805], ["C", 0.5, 0.8333, 0.4805], ["C", 0.5, 0.3333, 0.4805], ["C", 0.6667, 0.6667, 0.4805], ["C", 0.8333, 0.0, 0.4805], ["C", 0.6667, 0.1667, 0.4805], ["C", 0.8333, 0.5, 0.4805], ["C", 0.0, 0.8333, 0.4805], ["C", 0.0, 0.3333, 0.4805], ["Si", 0.1667, 0.6667, 0.4388], ["Si", 0.3333, 0.0, 0.4388], ["Si", 0.1667, 0.1667, 0.4388], ["Si", 0.3333, 0.5, 0.4388], ["Si", 0.5, 0.8333, 0.4388], ["Si", 0.5, 0.3333, 0.4388], ["Si", 0.6667, 0.6667, 0.4388], ["Si", 0.8333, 0.0, 0.4388], ["Si", 0.6667, 0.1667, 0.4388], ["Si", 0.8333, 0.5, 0.4388], ["Si", 0.0, 0.8333, 0.4388], ["Si", 0.0, 0.3333, 0.4388], ["C", 1.0, 0.5, 0.425], ["C", 0.1667, 0.8333, 0.425], ["C", 0.0, 0.0, 0.425], ["C", 0.1667, 0.3333, 0.425], ["C", 0.3333, 0.6667, 0.425], ["C", 0.3333, 0.1667, 0.425], ["C", 0.5, 0.5, 0.425], ["C", 0.6667, 0.8333, 0.425], ["C", 0.5, 1.0, 0.425], ["C", 0.6667, 0.3333, 0.425], ["C", 0.8333, 0.6667, 0.425], ["C", 0.8333, 0.1667, 0.425], ["Si", 1.0, 0.5, 0.3831], ["Si", 0.1667, 0.8333, 0.3831], ["Si", 0.0, 0.0, 0.3831], ["Si", 0.1667, 0.3333, 0.3831], ["Si", 0.3333, 0.6667, 0.3831], ["Si", 0.3333, 0.1667, 0.3831], ["Si", 0.5, 0.5, 0.3831], ["Si", 0.6667, 0.8333, 0.3831], ["Si", 0.5, 1.0, 0.3831], ["Si", 0.6667, 0.3333, 0.3831], ["Si", 0.8333, 0.6667, 0.3831], ["Si", 0.8333, 0.1667, 0.3831], ["C", 0.1667, 0.6667, 0.3692], ["C", 0.3333, 0.0, 0.3692], ["C", 0.1667, 0.1667, 0.3692], ["C", 0.3333, 0.5, 0.3692], ["C", 0.5, 0.8333, 0.3692], ["C", 0.5, 0.3333, 0.3692], ["C", 0.6667, 0.6667, 0.3692], ["C", 0.8333, 0.0, 0.3692], ["C", 0.6667, 0.1667, 0.3692], ["C", 0.8333, 0.5, 0.3692], ["C", 0.0, 0.8333, 0.3692], ["C", 0.0, 0.3333, 0.3692], ["H", 0.1667, 0.6667, 0.3455], ["H", 0.3333, 0.0, 0.3455], ["H", 0.1667, 0.1667, 0.3455], ["H", 0.3333, 0.5, 0.3455], ["H", 0.5, 0.8333, 0.3455], ["H", 0.5, 0.3333, 0.3455], ["H", 0.6667, 0.6667, 0.3455], ["H", 0.8333, 0.0, 0.3455], ["H", 0.6667, 0.1667, 0.3455], ["H", 0.8333, 0.5, 0.3455], ["H", 0.0, 0.8333, 0.3455], ["H", 0.0, 0.3333, 0.3455], ["Si", 0.9962, 0.5014, 0.999], ["Si", 0.1614, 0.8339, 0.9998], ["Si", 0.0047, 0.004, 0.0011], ["Si", 0.1686, 0.3374, 0.9992], ["Si", 0.3291, 0.6671, 0.0002], ["Si", 0.3406, 0.1697, 0.9991], ["Si", 0.5022, 0.4984, 0.0019], ["Si", 0.6559, 0.8246, 0.9995], ["Si", 0.4999, 0.9997, 0.9988], ["Si", 0.6713, 0.3315, 0.9997], ["Si", 0.8293, 0.6734, 0.0011], ["Si", 0.8357, 0.1636, 0.9985], ["C", 0.1635, 0.667, 0.0135], ["C", 0.3329, 0.9996, 0.013], ["C", 0.1722, 0.1719, 0.0134], ["C", 0.3339, 0.5019, 0.0136], ["C", 0.496, 0.8328, 0.0137], ["C", 0.5042, 0.3325, 0.0143], ["C", 0.6627, 0.6664, 0.0155], ["C", 0.8303, 0.9949, 0.0127], ["C", 0.6686, 0.164, 0.0132], ["C", 0.8322, 0.5035, 0.0134], ["C", 0.9995, 0.8359, 0.0148], ["C", 0.9997, 0.334, 0.0127], ["Si", 0.166, 0.6667, 0.0554], ["Si", 0.3334, 1.0, 0.0552], ["Si", 0.1681, 0.168, 0.0554], ["Si", 0.3331, 0.5003, 0.0556], ["Si", 0.4994, 0.8334, 0.0555], ["Si", 0.5008, 0.3328, 0.0558], ["Si", 0.6661, 0.6669, 0.0564], ["Si", 0.8323, 0.9988, 0.0551], ["Si", 0.667, 0.166, 0.0552], ["Si", 0.8331, 0.5005, 0.0554], ["Si", 0.0001, 0.8338, 0.0561], ["Si", 0.9998, 0.3333, 0.055], ["C", 0.1667, 0.5, 0.0694], ["C", 0.3333, 0.8333, 0.0694], ["C", 0.1667, 1.0, 0.0694], ["C", 0.3333, 0.3333, 0.0694], ["C", 0.5, 0.6667, 0.0694], ["C", 0.5, 0.1667, 0.0694], ["C", 0.6667, 0.5, 0.0694], ["C", 0.8333, 0.8333, 0.0694], ["C", 0.6667, 1.0, 0.0694], ["C", 0.8333, 0.3333, 0.0694], ["C", 0.0, 0.6667, 0.0694], ["C", 0.0, 0.1667, 0.0694], ["Si", 0.1667, 0.5, 0.1113], ["Si", 0.3333, 0.8333, 0.1113], ["Si", 0.1667, 1.0, 0.1113], ["Si", 0.3333, 0.3333, 0.1113], ["Si", 0.5, 0.6667, 0.1113], ["Si", 0.5, 0.1667, 0.1113], ["Si", 0.6667, 0.5, 0.1113], ["Si", 0.8333, 0.8333, 0.1113], ["Si", 0.6667, 1.0, 0.1113], ["Si", 0.8333, 0.3333, 0.1113], ["Si", 0.0, 0.6667, 0.1113], ["Si", 0.0, 0.1667, 0.1113], ["C", 0.1667, 0.6667, 0.1252], ["C", 0.3333, 0.0, 0.1252], ["C", 0.1667, 0.1667, 0.1252], ["C", 0.3333, 0.5, 0.1252], ["C", 0.5, 0.8333, 0.1252], ["C", 0.5, 0.3333, 0.1252], ["C", 0.6667, 0.6667, 0.1252], ["C", 0.8333, 0.0, 0.1252], ["C", 0.6667, 0.1667, 0.1252], ["C", 0.8333, 0.5, 0.1252], ["C", 0.0, 0.8333, 0.1252], ["C", 0.0, 0.3333, 0.1252], ["Si", 0.1667, 0.6667, 0.167], ["Si", 0.3333, 0.0, 0.167], ["Si", 0.1667, 0.1667, 0.167], ["Si", 0.3333, 0.5, 0.167], ["Si", 0.5, 0.8333, 0.167], ["Si", 0.5, 0.3333, 0.167], ["Si", 0.6667, 0.6667, 0.167], ["Si", 0.8333, 0.0, 0.167], ["Si", 0.6667, 0.1667, 0.167], ["Si", 0.8333, 0.5, 0.167], ["Si", 0.0, 0.8333, 0.167], ["Si", 0.0, 0.3333, 0.167], ["C", 1.0, 0.5, 0.1808], ["C", 0.1667, 0.8333, 0.1808], ["C", 0.0, 0.0, 0.1808], ["C", 0.1667, 0.3333, 0.1808], ["C", 0.3333, 0.6667, 0.1808], ["C", 0.3333, 0.1667, 0.1808], ["C", 0.5, 0.5, 0.1808], ["C", 0.6667, 0.8333, 0.1808], ["C", 0.5, 1.0, 0.1808], ["C", 0.6667, 0.3333, 0.1808], ["C", 0.8333, 0.6667, 0.1808], ["C", 0.8333, 0.1667, 0.1808], ["Si", 1.0, 0.5, 0.2226], ["Si", 0.1667, 0.8333, 0.2226], ["Si", 0.0, 0.0, 0.2226], ["Si", 0.1667, 0.3333, 0.2226], ["Si", 0.3333, 0.6667, 0.2226], ["Si", 0.3333, 0.1667, 0.2226], ["Si", 0.5, 0.5, 0.2226], ["Si", 0.6667, 0.8333, 0.2226], ["Si", 0.5, 1.0, 0.2226], ["Si", 0.6667, 0.3333, 0.2226], ["Si", 0.8333, 0.6667, 0.2226], ["Si", 0.8333, 0.1667, 0.2226], ["C", 0.1667, 0.6667, 0.2366], ["C", 0.3333, 0.0, 0.2366], ["C", 0.1667, 0.1667, 0.2366], ["C", 0.3333, 0.5, 0.2366], ["C", 0.5, 0.8333, 0.2366], ["C", 0.5, 0.3333, 0.2366], ["C", 0.6667, 0.6667, 0.2366], ["C", 0.8333, 0.0, 0.2366], ["C", 0.6667, 0.1667, 0.2366], ["C", 0.8333, 0.5, 0.2366], ["C", 0.0, 0.8333, 0.2366], ["C", 0.0, 0.3333, 0.2366], ["H", 0.1667, 0.6667, 0.2602], ["H", 0.3333, 0.0, 0.2602], ["H", 0.1667, 0.1667, 0.2602], ["H", 0.3333, 0.5, 0.2602], ["H", 0.5, 0.8333, 0.2602], ["H", 0.5, 0.3333, 0.2602], ["H", 0.6667, 0.6667, 0.2602], ["H", 0.8333, 0.0, 0.2602], ["H", 0.6667, 0.1667, 0.2602], ["H", 0.8333, 0.5, 0.2602], ["H", 0.0, 0.8333, 0.2602], ["H", 0.0, 0.3333, 0.2602], ["O", 0.3789, 0.3777, 0.913], ["Y", 0.0132, 0.3812, 0.6754], ["O", 0.4353, 0.0877, 0.6961], ["O", 0.7443, 0.5323, 0.9036], ["O", 0.5119, 0.5083, 0.6416], ["O", 0.966, 0.7944, 0.8064], ["Y", 0.656, 0.1578, 0.8011], ["Y", 0.3443, 0.4468, 0.7363], ["O", 0.5123, 0.006, 0.6401], ["O", 0.8653, 0.3123, 0.9002], ["O", 0.0482, 0.1013, 0.7873], ["O", 0.8819, 0.3028, 0.7859], ["O", 0.1061, 0.4479, 0.724], ["O", 0.3764, 0.8917, 0.8892], ["O", 0.5349, 0.392, 0.7522], ["Y", 0.1894, 0.1809, 0.9357], ["O", 0.2432, 0.2236, 0.7201], ["Y", 0.3066, 0.8337, 0.9349], ["O", 0.7347, 0.9955, 0.9074], ["Y", 0.164, 0.6623, 0.7439], ["O", 0.51, 0.4968, 0.9659], ["Y", 0.092, 0.3326, 0.7995], ["O", 0.1598, 0.7431, 0.7002], ["O", 0.0057, 0.0098, 0.6411], ["O", 0.8693, 0.1667, 0.7028], ["O", 0.5077, 0.5381, 0.7027], ["O", 0.8429, 0.1548, 0.9623], ["Y", 0.4238, 0.1529, 0.7419], ["O", 0.34, 0.5926, 0.8425], ["O", 0.8217, 0.6997, 0.9658], ["O", 0.1756, 0.8504, 0.6415], ["Y", 0.7673, 0.3976, 0.8695], ["Y", 0.8054, 0.8763, 0.8013], ["O", 0.3579, 0.1805, 0.9629], ["O", 0.3908, 0.2837, 0.8461], ["Y", 0.5088, 0.3932, 0.8045], ["O", 0.7913, 0.3763, 0.6946], ["Y", 0.6531, 0.1584, 0.6756], ["O", 0.836, 0.1678, 0.6437], ["O", 0.9893, 0.5062, 0.963], ["O", 0.1137, 0.6554, 0.9112], ["Y", 0.4338, 0.0919, 0.8638], ["Y", 0.83, 0.9133, 0.9375], ["O", 0.6138, 0.9198, 0.7928], ["Y", 0.9402, 0.5693, 0.8043], ["Y", 0.2039, 0.1627, 0.6714], ["O", 0.0615, 0.2991, 0.8443], ["Y", 0.4174, 0.6686, 0.7985], ["O", 0.5831, 0.8962, 0.6918], ["O", 0.3226, 0.4318, 0.785], ["O", 0.2745, 0.5511, 0.9014], ["O", 0.1599, 0.5962, 0.7921], ["Y", 0.9376, 0.6609, 0.9323], ["O", 0.3219, 0.6667, 0.9632], ["Y", 0.6811, 0.1411, 0.9304], ["O", 0.018, 0.9679, 0.6941], ["Y", 0.2223, 0.6819, 0.8683], ["O", 0.6799, 0.8296, 0.6407], ["Y", 0.5035, 0.677, 0.6691], ["Y", 0.834, 0.9865, 0.6732], ["O", 0.7992, 0.8701, 0.7485], ["O", 0.176, 0.3475, 0.9623], ["O", 0.6252, 0.6436, 0.7927], ["O", 0.867, 0.9393, 0.8471], ["O", 0.4376, 0.1467, 0.7949], ["O", 0.8009, 0.6606, 0.7012], ["O", 0.662, 0.3208, 0.6413], ["Y", 0.0434, 0.03, 0.7403], ["O", 0.204, 0.9386, 0.8479], ["O", 0.7154, 0.408, 0.8187], ["O", 0.9653, 0.8593, 0.9086], ["O", 0.6802, 0.321, 0.9637], ["O", 0.6301, 0.1324, 0.7474], ["Y", 0.6627, 0.48, 0.6732], ["O", 0.0204, 0.0203, 0.9651], ["Y", 0.1889, 0.0102, 0.8031], ["Y", 0.9772, 0.8203, 0.8613], ["O", 0.3363, 0.6839, 0.6434], ["O", 0.979, 0.6035, 0.8534], ["O", 0.4975, 0.9941, 0.9622], ["O", 0.1604, 0.3269, 0.6461], ["O", 0.3491, 0.1726, 0.6405], ["Y", 0.6121, 0.9122, 0.742], ["O", 0.1996, 0.9671, 0.7555], ["O", 0.6669, 0.1543, 0.8492], ["O", 0.8243, 0.6521, 0.6415], ["O", 0.9073, 0.5608, 0.7542], ["Y", 0.4387, 0.5968, 0.9349], ["O", 0.3981, 0.7056, 0.7472], ["O", 0.1464, 0.831, 0.9636], ["O", 0.6299, 0.801, 0.9632], ["Y", 0.2717, 0.3809, 0.8694], ["Y", 0.7309, 0.6177, 0.746], ["Y", 0.8534, 0.3287, 0.7383], ["O", 0.5587, 0.2186, 0.901], ["Y", 0.0639, 0.4196, 0.9268], ["O", 0.0781, 0.2256, 0.9011], ["Y", 0.3453, 0.8767, 0.6728], ["Y", 0.8758, 0.1297, 0.8709], ["O", 0.0048, 0.5161, 0.6425], ["Y", 0.9955, 0.7637, 0.6754], ["Y", 0.5633, 0.3751, 0.9319]]}, "structure_after_r2scan": {"lattice_angstrom": [[9.228, 5.328, 0.0], [-9.228, 5.328, 0.0], [0.0, 0.0, 45.241]], "sites_fractional": [["Si", 0.0002, 0.5042, 0.6064], ["Si", 0.1694, 0.8372, 0.6052], ["Si", 0.0016, 0.0003, 0.6054], ["Si", 0.1657, 0.3327, 0.6083], ["Si", 0.3331, 0.6694, 0.607], ["Si", 0.3379, 0.1681, 0.6056], ["Si", 0.5019, 0.5001, 0.6058], ["Si", 0.6697, 0.8329, 0.6047], ["Si", 0.5026, 0.0014, 0.6047], ["Si", 0.6666, 0.3308, 0.6052], ["Si", 0.8319, 0.6635, 0.605], ["Si", 0.8338, 0.1677, 0.6065], ["C", 0.1681, 0.6689, 0.5923], ["C", 0.3357, 0.0014, 0.5913], ["C", 0.1685, 0.1687, 0.5927], ["C", 0.3324, 0.5002, 0.594], ["C", 0.5011, 0.8325, 0.5921], ["C", 0.5019, 0.3348, 0.5916], ["C", 0.667, 0.666, 0.5912], ["C", 0.8352, 0.002, 0.5921], ["C", 0.6691, 0.1667, 0.5914], ["C", 0.8331, 0.4985, 0.5915], ["C", 0.9999, 0.8329, 0.5921], ["C", 0.0013, 0.335, 0.5935], ["Si", 0.1671, 0.667, 0.5504], ["Si", 0.3337, 0.0002, 0.5499], ["Si", 0.167, 0.1675, 0.5506], ["Si", 0.3326, 0.4997, 0.551], ["Si", 0.4997, 0.8327, 0.5502], ["Si", 0.5004, 0.3337, 0.5501], ["Si", 0.6665, 0.6662, 0.5499], ["Si", 0.8336, 0.0006, 0.5502], ["Si", 0.6674, 0.1667, 0.55], ["Si", 0.8332, 0.4995, 0.5501], ["Si", 0.9999, 0.8331, 0.5502], ["Si", 0.0003, 0.3335, 0.5508], ["C", 0.1667, 0.5, 0.5363], ["C", 0.3333, 0.8333, 0.5363], ["C", 0.1667, 1.0, 0.5363], ["C", 0.3333, 0.3333, 0.5363], ["C", 0.5, 0.6667, 0.5363], ["C", 0.5, 0.1667, 0.5363], ["C", 0.6667, 0.5, 0.5363], ["C", 0.8333, 0.8333, 0.5363], ["C", 0.6667, 1.0, 0.5363], ["C", 0.8333, 0.3333, 0.5363], ["C", 0.0, 0.6667, 0.5363], ["C", 0.0, 0.1667, 0.5363], ["Si", 0.1667, 0.5, 0.4944], ["Si", 0.3333, 0.8333, 0.4944], ["Si", 0.1667, 1.0, 0.4944], ["Si", 0.3333, 0.3333, 0.4944], ["Si", 0.5, 0.6667, 0.4944], ["Si", 0.5, 0.1667, 0.4944], ["Si", 0.6667, 0.5, 0.4944], ["Si", 0.8333, 0.8333, 0.4944], ["Si", 0.6667, 1.0, 0.4944], ["Si", 0.8333, 0.3333, 0.4944], ["Si", 0.0, 0.6667, 0.4944], ["Si", 0.0, 0.1667, 0.4944], ["C", 0.1667, 0.6667, 0.4805], ["C", 0.3333, 0.0, 0.4805], ["C", 0.1667, 0.1667, 0.4805], ["C", 0.3333, 0.5, 0.4805], ["C", 0.5, 0.8333, 0.4805], ["C", 0.5, 0.3333, 0.4805], ["C", 0.6667, 0.6667, 0.4805], ["C", 0.8333, 0.0, 0.4805], ["C", 0.6667, 0.1667, 0.4805], ["C", 0.8333, 0.5, 0.4805], ["C", 0.0, 0.8333, 0.4805], ["C", 0.0, 0.3333, 0.4805], ["Si", 0.1667, 0.6667, 0.4388], ["Si", 0.3333, 0.0, 0.4388], ["Si", 0.1667, 0.1667, 0.4388], ["Si", 0.3333, 0.5, 0.4388], ["Si", 0.5, 0.8333, 0.4388], ["Si", 0.5, 0.3333, 0.4388], ["Si", 0.6667, 0.6667, 0.4388], ["Si", 0.8333, 0.0, 0.4388], ["Si", 0.6667, 0.1667, 0.4388], ["Si", 0.8333, 0.5, 0.4388], ["Si", 0.0, 0.8333, 0.4388], ["Si", 0.0, 0.3333, 0.4388], ["C", 1.0, 0.5, 0.425], ["C", 0.1667, 0.8333, 0.425], ["C", 0.0, 0.0, 0.425], ["C", 0.1667, 0.3333, 0.425], ["C", 0.3333, 0.6667, 0.425], ["C", 0.3333, 0.1667, 0.425], ["C", 0.5, 0.5, 0.425], ["C", 0.6667, 0.8333, 0.425], ["C", 0.5, 1.0, 0.425], ["C", 0.6667, 0.3333, 0.425], ["C", 0.8333, 0.6667, 0.425], ["C", 0.8333, 0.1667, 0.425], ["Si", 1.0, 0.5, 0.3831], ["Si", 0.1667, 0.8333, 0.3831], ["Si", 0.0, 0.0, 0.3831], ["Si", 0.1667, 0.3333, 0.3831], ["Si", 0.3333, 0.6667, 0.3831], ["Si", 0.3333, 0.1667, 0.3831], ["Si", 0.5, 0.5, 0.3831], ["Si", 0.6667, 0.8333, 0.3831], ["Si", 0.5, 1.0, 0.3831], ["Si", 0.6667, 0.3333, 0.3831], ["Si", 0.8333, 0.6667, 0.3831], ["Si", 0.8333, 0.1667, 0.3831], ["C", 0.1667, 0.6667, 0.3692], ["C", 0.3333, 0.0, 0.3692], ["C", 0.1667, 0.1667, 0.3692], ["C", 0.3333, 0.5, 0.3692], ["C", 0.5, 0.8333, 0.3692], ["C", 0.5, 0.3333, 0.3692], ["C", 0.6667, 0.6667, 0.3692], ["C", 0.8333, 0.0, 0.3692], ["C", 0.6667, 0.1667, 0.3692], ["C", 0.8333, 0.5, 0.3692], ["C", 0.0, 0.8333, 0.3692], ["C", 0.0, 0.3333, 0.3692], ["H", 0.1667, 0.6667, 0.3455], ["H", 0.3333, 0.0, 0.3455], ["H", 0.1667, 0.1667, 0.3455], ["H", 0.3333, 0.5, 0.3455], ["H", 0.5, 0.8333, 0.3455], ["H", 0.5, 0.3333, 0.3455], ["H", 0.6667, 0.6667, 0.3455], ["H", 0.8333, 0.0, 0.3455], ["H", 0.6667, 0.1667, 0.3455], ["H", 0.8333, 0.5, 0.3455], ["H", 0.0, 0.8333, 0.3455], ["H", 0.0, 0.3333, 0.3455], ["Si", 0.9983, 0.5002, 0.9985], ["Si", 0.1621, 0.8338, 0.9992], ["Si", 0.0007, 0.0023, 0.0009], ["Si", 0.1687, 0.3334, 0.9997], ["Si", 0.331, 0.6676, 0.0004], ["Si", 0.3349, 0.167, 0.9992], ["Si", 0.5051, 0.4981, 0.0003], ["Si", 0.6579, 0.8281, 0.0008], ["Si", 0.4943, 0.9952, 0.0002], ["Si", 0.6682, 0.3291, 0.9992], ["Si", 0.8296, 0.6722, 0.0003], ["Si", 0.834, 0.1637, 0.9998], ["C", 0.1637, 0.6664, 0.0132], ["C", 0.3302, 0.9991, 0.0135], ["C", 0.1686, 0.1683, 0.0137], ["C", 0.3355, 0.5006, 0.0128], ["C", 0.4952, 0.8316, 0.0148], ["C", 0.502, 0.331, 0.0136], ["C", 0.6637, 0.6656, 0.0149], ["C", 0.8308, 0.9969, 0.0137], ["C", 0.666, 0.1625, 0.0133], ["C", 0.8323, 0.5016, 0.0124], ["C", 0.999, 0.8349, 0.0141], ["C", 0.0005, 0.3337, 0.0128], ["Si", 0.1659, 0.6667, 0.0552], ["Si", 0.3325, 0.9997, 0.0553], ["Si", 0.1672, 0.167, 0.0555], ["Si", 0.3339, 0.5002, 0.0553], ["Si", 0.4989, 0.833, 0.056], ["Si", 0.5005, 0.3327, 0.0554], ["Si", 0.6661, 0.6662, 0.056], ["Si", 0.8326, 0.9993, 0.0555], ["Si", 0.6664, 0.1656, 0.0553], ["Si", 0.8331, 0.5004, 0.055], ["Si", 1.0, 0.8336, 0.0557], ["Si", 0.0002, 0.3335, 0.0552], ["C", 0.1667, 0.5, 0.0694], ["C", 0.3333, 0.8333, 0.0694], ["C", 0.1667, 1.0, 0.0694], ["C", 0.3333, 0.3333, 0.0694], ["C", 0.5, 0.6667, 0.0694], ["C", 0.5, 0.1667, 0.0694], ["C", 0.6667, 0.5, 0.0694], ["C", 0.8333, 0.8333, 0.0694], ["C", 0.6667, 1.0, 0.0694], ["C", 0.8333, 0.3333, 0.0694], ["C", 0.0, 0.6667, 0.0694], ["C", 0.0, 0.1667, 0.0694], ["Si", 0.1667, 0.5, 0.1113], ["Si", 0.3333, 0.8333, 0.1113], ["Si", 0.1667, 1.0, 0.1113], ["Si", 0.3333, 0.3333, 0.1113], ["Si", 0.5, 0.6667, 0.1113], ["Si", 0.5, 0.1667, 0.1113], ["Si", 0.6667, 0.5, 0.1113], ["Si", 0.8333, 0.8333, 0.1113], ["Si", 0.6667, 1.0, 0.1113], ["Si", 0.8333, 0.3333, 0.1113], ["Si", 0.0, 0.6667, 0.1113], ["Si", 0.0, 0.1667, 0.1113], ["C", 0.1667, 0.6667, 0.1252], ["C", 0.3333, 0.0, 0.1252], ["C", 0.1667, 0.1667, 0.1252], ["C", 0.3333, 0.5, 0.1252], ["C", 0.5, 0.8333, 0.1252], ["C", 0.5, 0.3333, 0.1252], ["C", 0.6667, 0.6667, 0.1252], ["C", 0.8333, 0.0, 0.1252], ["C", 0.6667, 0.1667, 0.1252], ["C", 0.8333, 0.5, 0.1252], ["C", 0.0, 0.8333, 0.1252], ["C", 0.0, 0.3333, 0.1252], ["Si", 0.1667, 0.6667, 0.167], ["Si", 0.3333, 0.0, 0.167], ["Si", 0.1667, 0.1667, 0.167], ["Si", 0.3333, 0.5, 0.167], ["Si", 0.5, 0.8333, 0.167], ["Si", 0.5, 0.3333, 0.167], ["Si", 0.6667, 0.6667, 0.167], ["Si", 0.8333, 0.0, 0.167], ["Si", 0.6667, 0.1667, 0.167], ["Si", 0.8333, 0.5, 0.167], ["Si", 0.0, 0.8333, 0.167], ["Si", 0.0, 0.3333, 0.167], ["C", 1.0, 0.5, 0.1808], ["C", 0.1667, 0.8333, 0.1808], ["C", 0.0, 0.0, 0.1808], ["C", 0.1667, 0.3333, 0.1808], ["C", 0.3333, 0.6667, 0.1808], ["C", 0.3333, 0.1667, 0.1808], ["C", 0.5, 0.5, 0.1808], ["C", 0.6667, 0.8333, 0.1808], ["C", 0.5, 1.0, 0.1808], ["C", 0.6667, 0.3333, 0.1808], ["C", 0.8333, 0.6667, 0.1808], ["C", 0.8333, 0.1667, 0.1808], ["Si", 1.0, 0.5, 0.2226], ["Si", 0.1667, 0.8333, 0.2226], ["Si", 0.0, 0.0, 0.2226], ["Si", 0.1667, 0.3333, 0.2226], ["Si", 0.3333, 0.6667, 0.2226], ["Si", 0.3333, 0.1667, 0.2226], ["Si", 0.5, 0.5, 0.2226], ["Si", 0.6667, 0.8333, 0.2226], ["Si", 0.5, 1.0, 0.2226], ["Si", 0.6667, 0.3333, 0.2226], ["Si", 0.8333, 0.6667, 0.2226], ["Si", 0.8333, 0.1667, 0.2226], ["C", 0.1667, 0.6667, 0.2366], ["C", 0.3333, 0.0, 0.2366], ["C", 0.1667, 0.1667, 0.2366], ["C", 0.3333, 0.5, 0.2366], ["C", 0.5, 0.8333, 0.2366], ["C", 0.5, 0.3333, 0.2366], ["C", 0.6667, 0.6667, 0.2366], ["C", 0.8333, 0.0, 0.2366], ["C", 0.6667, 0.1667, 0.2366], ["C", 0.8333, 0.5, 0.2366], ["C", 0.0, 0.8333, 0.2366], ["C", 0.0, 0.3333, 0.2366], ["H", 0.1667, 0.6667, 0.2602], ["H", 0.3333, 0.0, 0.2602], ["H", 0.1667, 0.1667, 0.2602], ["H", 0.3333, 0.5, 0.2602], ["H", 0.5, 0.8333, 0.2602], ["H", 0.5, 0.3333, 0.2602], ["H", 0.6667, 0.6667, 0.2602], ["H", 0.8333, 0.0, 0.2602], ["H", 0.6667, 0.1667, 0.2602], ["H", 0.8333, 0.5, 0.2602], ["H", 0.0, 0.8333, 0.2602], ["H", 0.0, 0.3333, 0.2602], ["O", 0.3485, 0.3304, 0.9095], ["Y", 0.0057, 0.3777, 0.6745], ["O", 0.4334, 0.0815, 0.6975], ["O", 0.732, 0.4956, 0.903], ["O", 0.5105, 0.5072, 0.6423], ["O", 0.962, 0.7878, 0.8098], ["Y", 0.6531, 0.162, 0.8008], ["Y", 0.3227, 0.4489, 0.7345], ["O", 0.5082, 0.0044, 0.6406], ["O", 0.8294, 0.2775, 0.9027], ["O", 0.0194, 0.0885, 0.7886], ["O", 0.8881, 0.3131, 0.7872], ["O", 0.1039, 0.4563, 0.7222], ["O", 0.386, 0.824, 0.8863], ["O", 0.5239, 0.3838, 0.7541], ["Y", 0.1666, 0.0949, 0.93], ["O", 0.236, 0.2236, 0.7206], ["Y", 0.3059, 0.8178, 0.9333], ["O", 0.7107, 0.971, 0.9087], ["Y", 0.1546, 0.6697, 0.7441], ["O", 0.5143, 0.4907, 0.9638], ["Y", 0.0912, 0.3164, 0.8044], ["O", 0.1543, 0.7603, 0.7016], ["O", 0.003, 0.001, 0.6419], ["O", 0.8638, 0.1691, 0.7034], ["O", 0.5119, 0.5453, 0.7059], ["O", 0.8417, 0.1623, 0.9632], ["Y", 0.4154, 0.149, 0.7428], ["O", 0.3111, 0.5438, 0.8411], ["O", 0.8241, 0.695, 0.9646], ["O", 0.175, 0.8469, 0.6415], ["Y", 0.774, 0.3828, 0.8672], ["Y", 0.7973, 0.8619, 0.8028], ["O", 0.3396, 0.173, 0.9629], ["O", 0.2704, 0.2488, 0.8286], ["Y", 0.4866, 0.387, 0.8023], ["O", 0.7812, 0.3741, 0.6956], ["Y", 0.6464, 0.1575, 0.6756], ["O", 0.8336, 0.1675, 0.6439], ["O", 0.9957, 0.4988, 0.9619], ["O", 0.1127, 0.6974, 0.9057], ["Y", 0.4365, 0.0193, 0.8662], ["Y", 0.8154, 0.886, 0.9365], ["O", 0.6048, 0.9149, 0.7945], ["Y", 0.9307, 0.5632, 0.803], ["Y", 0.1992, 0.1646, 0.6716], ["O", 0.0171, 0.2951, 0.8491], ["Y", 0.4001, 0.6635, 0.7983], ["O", 0.5835, 0.8951, 0.6928], ["O", 0.3057, 0.4367, 0.7813], ["O", 0.2031, 0.4895, 0.9034], ["O", 0.1612, 0.6211, 0.7934], ["Y", 0.9298, 0.6328, 0.9327], ["O", 0.3248, 0.6669, 0.9634], ["Y", 0.6574, 0.1101, 0.9335], ["O", 0.0109, 0.9759, 0.6954], ["Y", 0.1926, 0.6291, 0.8682], ["O", 0.6784, 0.8298, 0.641], ["Y", 0.5074, 0.6774, 0.6697], ["Y", 0.8284, 0.9888, 0.6736], ["O", 0.7887, 0.8604, 0.7499], ["O", 0.1794, 0.3395, 0.9627], ["O", 0.6097, 0.6341, 0.793], ["O", 0.8627, 0.9195, 0.8494], ["O", 0.4339, 0.1447, 0.796], ["O", 0.7993, 0.6681, 0.7], ["O", 0.6629, 0.3206, 0.6413], ["Y", 0.0367, 0.027, 0.742], ["O", 0.2119, 0.9403, 0.8512], ["O", 0.6951, 0.3945, 0.8201], ["O", 0.9773, 0.8597, 0.9103], ["O", 0.6718, 0.3141, 0.963], ["O", 0.6292, 0.1328, 0.7496], ["Y", 0.6689, 0.4833, 0.6721], ["O", 0.0061, 0.0151, 0.9646], ["Y", 0.1893, 0.0273, 0.8074], ["Y", 0.9843, 0.805, 0.863], ["O", 0.3377, 0.6808, 0.6442], ["O", 0.9679, 0.5816, 0.8524], ["O", 0.4805, 0.9809, 0.964], ["O", 0.1556, 0.3242, 0.6462], ["O", 0.3455, 0.1712, 0.6414], ["Y", 0.6066, 0.9104, 0.7435], ["O", 0.1951, 0.9755, 0.7584], ["O", 0.664, 0.1358, 0.8497], ["O", 0.825, 0.6524, 0.6411], ["O", 0.8977, 0.559, 0.7538], ["Y", 0.3598, 0.5144, 0.9377], ["O", 0.3885, 0.71, 0.7477], ["O", 0.1516, 0.8312, 0.9627], ["O", 0.6385, 0.8177, 0.9653], ["Y", 0.2253, 0.3368, 0.8697], ["Y", 0.7096, 0.6116, 0.7436], ["Y", 0.8521, 0.329, 0.7386], ["O", 0.486, 0.1346, 0.9069], ["Y", 0.0094, 0.3333, 0.9317], ["O", 0.0412, 0.1688, 0.9038], ["Y", 0.3412, 0.8714, 0.673], ["Y", 0.8446, 0.094, 0.8715], ["O", 0.0017, 0.5138, 0.6424], ["Y", 0.9943, 0.78, 0.6743], ["Y", 0.5393, 0.3424, 0.9307]]}, "definitions": "The barrier for holes is the channel's valence edge less the insulator's, and that for electrons is the insulator's conduction edge less the channel's. By our own rule, the glass's valence edge passes over one filled level for every 20 anions, which in oxides usually puts it 0.2 to 0.7 eV under the highest, and with nitrogen can put it further. Its conduction edge passes over up to as many empty levels that are spread over fewer than ten atoms.", "notes_on_the_results": {"known_limit": "Against 12 measured cases on GaN and SiC, ten of this method's conduction edges were within about 0.8 eV, as often high as low. MgO's was about 3 eV too low, and that of an oxide of Al and Ti 1.5 eV too high. So a change in the barrier for electrons between insulators was no better than predicting none. "}, "run_times": ["r²SCAN and HSE06 on the channel's crystal (8 atoms): 8 s on 16 vCPUs (Intel Xeon).", "melt, quench and vibrations of the glass with PET-MAD, 6 runs (100 atoms): 794 to 1,457 s each on 4 vCPUs (AMD EPYC, Intel Xeon).", "r²SCAN relaxation of the glass in the DFT code, 6 runs (100 atoms): 71 to 793 s each on 16 vCPUs (AMD EPYC, Intel Xeon).", "levels of the glass in the DFT code, once with HSE06 and twice with dielectric-dependent PBE0, 6 runs (100 atoms): 268 to 374 s each on 16 vCPUs (AMD EPYC, Intel Xeon).", "melt and quench of the insulator on the channel with PET-MAD, 10 runs (270 atoms): 804 to 2,612 s each on 16 vCPUs (AMD EPYC, Intel Xeon).", "r²SCAN relaxation of the stack in the DFT code, 10 runs (366 atoms): 204 to 384 s each on 16 vCPUs (AMD EPYC, Intel Xeon)."]}